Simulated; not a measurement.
{"property": "hyperfine couplings of a paramagnetic defect, as ESR and ENDOR would see them", "host": "rutile SnO₂", "formula": "SnO2", "defect": "a vacancy of O", "symbol": "v_O", "charge": 1, "spin_S": "1/2", "method": "Every coupling is calculated by DFT, and not measured, in the plane-wave PAW program VASP 6.6.1 (a patched build), with the tensors as in Szász, Hornos, Marsman and Gali (Phys. Rev. B 88, 075202). Each is under its method's name: the screened hybrid HSE06; DD-PBE0, an unscreened hybrid with a share of 1/ε∞ = 0.243 of exact exchange (with ε∞ from r²SCAN in our DFT code); the meta-GGA r²SCAN; or the GGA PBEsol. With less exact exchange a trapped carrier tends to spread further. The cell has 120 sites, on r²SCAN's lattice from our DFT code, with one mean-value k-point, a cutoff of 400 eV and the PAW files O and Sn_d_GW. The starting structure and the spin came from an earlier search over sites, shapes and spins, in r²SCAN and HSE06 in our DFT code. HSE06 relaxed it at that spin, aiming at forces under 0.05 eV/Å. Each method was then made self-consistent at that one structure and spin, from HSE06's orbitals. To show the one k-point's error, which is probably smaller in the hybrids, PBEsol was also run on a 2×2×2 Monkhorst–Pack mesh. The contact term includes VASP's perturbative term for the core's polarisation at O, which VASP finds with a GGA's potential in every method. It leaves out the frozen core's polarisation at Sn. The calculation is scalar-relativistic, with no spin–orbit coupling, and so has no g shift and no orbital term. It has no vibrations either. Nuclear spins, moments and abundances are from EasySpin's table, after Stone (IAEA INDC(NDS)-0658 and 0650).", "lab_check": "For nuclei other than transition-metal guests' own, the method passed its check against 73 measured couplings of 45 centres: HSE06's median error in a coupling's size was 7%, with 65 within 30%. DD-PBE0's was 7%, r²SCAN's 10% and PBEsol's 19%. HSE06's median error in 16 measured quadrupole couplings' sizes was 8%, and 58 of 71 centres had the point group of their source's model. Signs weren't checked, and many of the measured values were read from abstracts or from others' tables. Another 8 measured centres have no finished calculation.", "known_error": "In tests in HSE06 on a few centres, the largest coupling of the atom with the most spin changed by up to 7% in a cell twice as large (5 centres, in SiC, AlN, Si₃N₄ and HfO₂), by up to 3% with a higher cutoff and finer grids (9 centres), and by under 1% when relaxed further (10). In the first two of those tests, weaker couplings changed by up to 11% and 6%. All of those were at the Γ point. For five more centres in smaller cells of InGaZnO₄, In₂O₃ and ZnO, three of them at a mean-value point, the higher cutoff and finer grids changed none by over 4%. In narrower gaps the spin reaches further, and the errors are larger: for Se⁺ in Si, in PBEsol, 512 sites on a mesh changed the nearest Si's coupling by about 20%, and a weaker one by over a factor of two. Each PAW file was tested on a few small radicals or free ions, against all-electron X2C in PySCF in the same functional, with the coupling's operator by our own code. Each isotope below has VASP's error in a for the worst test with s-like spin, and for the worst with pure p or d spin, whose a comes from polarisation alone, where there was such a test. Those errors are percentages of the all-electron HSE06 value, and a positive one lies on the side away from zero. With p or d spin, much of r²SCAN's and PBEsol's difference from HSE06 in a is this error in the core's treatment, so b and the atoms' spins compare the functionals more fairly. The field gradients weren't tested in that way. Quadrupole couplings of B, Zn, Ga, Ge and In may be somewhat off. Searching 61 defects again, with three times the random moves, found a lower state at 7 of their 183 stable charges (4%).", "definitions": "Couplings are for H = S·A·I, with the state's whole spin S, and include the sign of the isotope's magnetic moment. The isotropic part a is the contact term. The axial part b is half of the dipolar principal value of largest size, so an axial tensor has a + 2b along its axis and a − b across it. At g = 2, 28.0 MHz splits a line by 1 mT. Vzz is the electric field gradient's principal value of largest size, and η is |Vxx − Vyy|/|Vzz|. In the methods other than HSE06, b and Vzz are from the principal values whose axes lie nearest to HSE06's. An atom's spin is the net spin, in electrons, of all the space that is nearer to it than to any other atom, so a vacancy's is shared among its neighbours. The parts by angular momentum are those within its PAW sphere, which misses much of a diffuse orbital and can take in some of a neighbour's. Places are in Å from the defect's middle. They and the axes are in the Cartesian frame of the primitive cell below. A small v is a vacancy.", "structure_in_HSE06": {"in_words": "A 3-fold site of O is empty.", "atoms_as_element_x_y_z_spin": ["Sn 0.98 0.98 -1.67 0.17", "Sn 0.98 0.98 1.67 0.17", "Sn -1.57 -1.57 0.00 0.10", "O 1.82 1.83 0.00 0.08", "O -0.50 -2.33 -1.57 0.03", "O -0.50 -2.33 1.57 0.03", "O -2.33 -0.50 1.57 0.03", "O -2.33 -0.50 -1.57 0.03", "O -0.55 2.34 1.58 0.03", "O -0.55 2.34 -1.58 0.03"]}, "spin_on_all_atoms_by_element": {"HSE06": {"O": 0.48, "Sn": 0.52}, "DD-PBE0": {"O": 0.48, "Sn": 0.52}, "r²SCAN": {"O": 0.5, "Sn": 0.5}, "PBEsol": {"O": 0.54, "Sn": 0.46}, "PBEsol on the mesh": {"O": 0.54, "Sn": 0.46}}, "isotopes": {"¹¹⁹Sn": {"I": "1/2", "γ/2π_MHz/T": -15.966, "natural_abundance_percent": 8.59, "tests_on_radicals": {"with s-like spin": {"all_electron_a_in_HSE06_MHz": -4108, "VASP's_error_percent": {"HSE06": -2, "r²SCAN": -3, "PBEsol": 4}}, "with pure p spin": {"all_electron_a_in_HSE06_MHz": -1134, "VASP's_error_percent": {"HSE06": -9, "r²SCAN": -22, "PBEsol": 8}}, "VASP's_error_in_b_in_HSE06_percent": 0}}, "¹⁷O": {"I": "5/2", "γ/2π_MHz/T": -5.774, "Q_barn": -0.0256, "natural_abundance_percent": 0.038, "tests_on_radicals": {"with s-like spin": {"all_electron_a_in_HSE06_MHz": -275, "VASP's_error_percent": {"HSE06": 3, "r²SCAN": 15, "PBEsol": 6}}, "with pure p spin": {"all_electron_a_in_HSE06_MHz": -58.8, "VASP's_error_percent": {"HSE06": 5, "r²SCAN": 69, "PBEsol": 19}}, "VASP's_error_in_b_in_HSE06_percent": 2}}}, "about_the_shells": "No symmetry was imposed on the runs. The approximate point group has those of the crystal's operations that keep the nearby atoms within 0.07 Å (0.2 Å in a flexible network, if its bonds match), and the main spins and their couplings within 15%, in HSE06 or on a mesh if one was run. Spins and tensors are averaged over it, since the supercell and its k-point often have less symmetry than the defect. Where they split like nuclei by more than that, the group found is too low. A shell is the nuclei of one element that lie about as far from the defect's middle and whose principal values match within about 5% of the largest, by symmetry or by chance. Its values are their mean, and its place, neighbours and axis are those of one of them. Only the defect's own atoms, those with the most spin and the most strongly coupled are given, and none that lies nearly as close to the defect's image in the next cell. The values are for one frozen structure, whose spin can be gathered on fewer atoms than ESR finds. A real centre that hops or tunnels between like distortions shows their average, and one on another of the host's sites may differ.", "approximate_point_group": "C2v", "shells": [{"nucleus": "¹¹⁹Sn", "count": 2, "role": "the one with the most spin in HSE06", "place_Å": "0.98 0.98 -1.67", "neighbours": "5 O at 2.01 to 2.06 Å", "spin_on_each_atom": {"HSE06": 0.172, "DD-PBE0": 0.171, "r²SCAN": 0.162, "PBEsol": 0.127, "PBEsol on the mesh": 0.131}, "spin_in_its_sphere_in_HSE06": {"s": 0.058, "p": 0.029, "d": 0.014, "f": 0.002}, "isotropic_a_MHz": {"HSE06": -2672, "DD-PBE0": -2671, "r²SCAN": -2701, "PBEsol": -2396, "PBEsol on the mesh": -2446}, "axial_b_MHz": {"HSE06": -70.6, "DD-PBE0": -70.4, "r²SCAN": -66.1, "PBEsol": -48.7, "PBEsol on the mesh": -50.3}, "principal_values_in_HSE06_MHz": [-2814, -2603, -2600], "axis_of_b_in_HSE06": "-0.49 -0.49 0.72"}, {"nucleus": "¹¹⁹Sn", "count": 1, "place_Å": "-1.57 -1.57 0.00", "from_the_nearest_atom_with_the_most_spin_Å": 3.98, "neighbours": "5 O at 1.98 to 2.04 Å", "spin_on_each_atom": {"HSE06": 0.099, "DD-PBE0": 0.098, "r²SCAN": 0.095, "PBEsol": 0.076, "PBEsol on the mesh": 0.079}, "spin_in_its_sphere_in_HSE06": {"s": 0.022, "p": 0.011, "d": 0.009, "f": 0.002}, "isotropic_a_MHz": {"HSE06": -998, "DD-PBE0": -997, "r²SCAN": -1137, "PBEsol": -1085, "PBEsol on the mesh": -1093}, "axial_b_MHz": {"HSE06": -31.1, "DD-PBE0": -31.0, "r²SCAN": -29.5, "PBEsol": -21.6, "PBEsol on the mesh": -23.7}, "principal_values_in_HSE06_MHz": [-1060, -969, -965], "axis_of_b_in_HSE06": "0.71 0.71 0.00"}, {"nucleus": "¹¹⁹Sn", "count": 1, "place_Å": "3.32 3.32 0.00", "from_the_nearest_atom_with_the_most_spin_Å": 3.71, "neighbours": "6 O at 2.05 to 2.12 Å", "spin_on_each_atom": {"HSE06": 0.013, "DD-PBE0": 0.013, "r²SCAN": 0.013, "PBEsol": 0.014, "PBEsol on the mesh": 0.013}, "spin_in_its_sphere_in_HSE06": {"s": 0.012, "p": 0.005, "d": 0.004, "f": 0.001}, "isotropic_a_MHz": {"HSE06": -567, "DD-PBE0": -564, "r²SCAN": -644, "PBEsol": -721, "PBEsol on the mesh": -665}, "axial_b_MHz": {"HSE06": -13.4, "DD-PBE0": -13.4, "r²SCAN": -12.0, "PBEsol": -9.83, "PBEsol on the mesh": -10.9}, "principal_values_in_HSE06_MHz": [-594, -554, -553], "axis_of_b_in_HSE06": "0.71 0.71 0.00"}, {"nucleus": "¹¹⁹Sn", "count": 4, "place_Å": "-1.47 3.29 3.20", "from_the_nearest_atom_with_the_most_spin_Å": 3.7, "neighbours": "6 O at 2.05 to 2.09 Å", "spin_on_each_atom": {"HSE06": 0.004, "DD-PBE0": 0.004, "r²SCAN": 0.005, "PBEsol": 0.006, "PBEsol on the mesh": 0.005}, "spin_in_its_sphere_in_HSE06": {"s": 0.005, "p": 0.001, "d": 0.001}, "isotropic_a_MHz": {"HSE06": -239, "DD-PBE0": -238, "r²SCAN": -276, "PBEsol": -359, "PBEsol on the mesh": -337}, "axial_b_MHz": {"HSE06": -3.4, "DD-PBE0": -3.43, "r²SCAN": -3.17, "PBEsol": -2.9, "PBEsol on the mesh": -2.58}, "principal_values_in_HSE06_MHz": [-245, -235, -235], "axis_of_b_in_HSE06": "-0.44 0.35 0.83"}, {"nucleus": "¹¹⁹Sn", "count": 2, "place_Å": "3.33 -1.47 0.00", "from_the_nearest_atom_with_the_most_spin_Å": 3.78, "neighbours": "6 O at 2.05 to 2.08 Å", "spin_on_each_atom": {"HSE06": 0.002, "DD-PBE0": 0.002, "r²SCAN": 0.002, "PBEsol": 0.004, "PBEsol on the mesh": 0.003}, "spin_in_its_sphere_in_HSE06": {"s": 0.004}, "isotropic_a_MHz": {"HSE06": -174, "DD-PBE0": -173, "r²SCAN": -203, "PBEsol": -290, "PBEsol on the mesh": -253}, "axial_b_MHz": {"HSE06": -0.15, "DD-PBE0": -0.16, "r²SCAN": -0.07, "PBEsol": 0.04, "PBEsol on the mesh": -0.18}, "principal_values_in_HSE06_MHz": [-174, -174, -174]}, {"nucleus": "¹¹⁹Sn", "count": 2, "place_Å": "-1.45 -1.45 3.20", "from_the_nearest_atom_with_the_most_spin_Å": 3.76, "neighbours": "6 O at 2.06 to 2.08 Å", "spin_on_each_atom": {"HSE06": 0.003, "DD-PBE0": 0.003, "r²SCAN": 0.003, "PBEsol": 0.004, "PBEsol on the mesh": 0.004}, "spin_in_its_sphere_in_HSE06": {"s": 0.004}, "isotropic_a_MHz": {"HSE06": -169, "DD-PBE0": -169, "r²SCAN": -203, "PBEsol": -288, "PBEsol on the mesh": -282}, "axial_b_MHz": {"HSE06": -0.61, "DD-PBE0": -0.62, "r²SCAN": -0.61, "PBEsol": -0.7, "PBEsol on the mesh": -0.49}, "principal_values_in_HSE06_MHz": [-171, -169, -168], "axis_of_b_in_HSE06": "-0.46 -0.46 0.75"}, {"nucleus": "¹⁷O", "count": 1, "place_Å": "1.82 1.83 0.00", "from_the_nearest_atom_with_the_most_spin_Å": 2.05, "neighbours": "3 Sn at 2.05 to 2.12 Å", "spin_on_each_atom": {"HSE06": 0.081, "DD-PBE0": 0.081, "r²SCAN": 0.078, "PBEsol": 0.07, "PBEsol on the mesh": 0.071}, "spin_in_its_sphere_in_HSE06": {"s": 0.013, "p": 0.049}, "isotropic_a_MHz": {"HSE06": -116, "DD-PBE0": -116, "r²SCAN": -108, "PBEsol": -95.7, "PBEsol on the mesh": -95.0}, "core's_part_of_a_in_HSE06_MHz": 6.18, "axial_b_MHz": {"HSE06": -10.8, "DD-PBE0": -10.9, "r²SCAN": -10.5, "PBEsol": -8.31, "PBEsol on the mesh": -8.8}, "principal_values_in_HSE06_MHz": [-137, -106, -104], "axis_of_b_in_HSE06": "0.71 0.71 0.00", "quadrupole_coupling_eQVzz/h_MHz": {"HSE06": 7.81, "DD-PBE0": 7.79, "r²SCAN": 7.59, "PBEsol": 7.78, "PBEsol on the mesh": 7.71}, "η_in_HSE06": 0.05}, {"nucleus": "¹¹⁹Sn", "count": 4, "place_Å": "0.95 -3.84 1.60", "from_the_nearest_atom_with_the_most_spin_Å": 4.82, "neighbours": "6 O at 2.05 to 2.09 Å", "spin_on_each_atom": {"HSE06": 0.002, "DD-PBE0": 0.002, "r²SCAN": 0.002, "PBEsol": 0.004, "PBEsol on the mesh": 0.003}, "spin_in_its_sphere_in_HSE06": {"s": 0.003}, "isotropic_a_MHz": {"HSE06": -130, "DD-PBE0": -130, "r²SCAN": -161, "PBEsol": -238, "PBEsol on the mesh": -204}, "axial_b_MHz": {"HSE06": -0.73, "DD-PBE0": -0.73, "r²SCAN": -0.61, "PBEsol": -0.52, "PBEsol on the mesh": -0.78}, "principal_values_in_HSE06_MHz": [-132, -130, -130], "axis_of_b_in_HSE06": "0.75 -0.66 0.02"}], "agreement_between_methods": {"about": "Each is against HSE06. The overlap is 1 − Σ|s − s′|/Σ(|s| + |s′|) over all atoms, and is 1 where their spins are the same. The counts and the mean are over the shells above that have a principal value of 5 MHz or more in HSE06, and the mean is of the changes' sizes, in the principal value whose axis lies nearest to that of HSE06's largest. DD-PBE0 has nearly HSE06's share of exact exchange in this host, so their agreement is little test.", "DD-PBE0": {"overlap_of_the_atoms'_spins": 1.0, "shells_with_the_same_sign_of_a": "8 of 8", "same_strongest_shell": true, "mean_change_in_the_largest_principal_value_percent": 0}, "r²SCAN": {"overlap_of_the_atoms'_spins": 0.97, "shells_with_the_same_sign_of_a": "8 of 8", "same_strongest_shell": true, "mean_change_in_the_largest_principal_value_percent": 13}, "PBEsol": {"overlap_of_the_atoms'_spins": 0.85, "shells_with_the_same_sign_of_a": "8 of 8", "same_strongest_shell": true, "mean_change_in_the_largest_principal_value_percent": 41}}, "host_crystal": {"space_group": "P4_2/mnm", "primitive_cell_Å": ["0.0000 0.0000 3.2007", "4.7596 0.0000 0.0000", "0.0000 4.7596 0.0000"], "supercell_matrix": [[-2, 2, -1], [2, -1, -2], [-2, -2, 1]], "nearest_image_Å": 12.4}, "run_times": ["a rough start in PBEsol or PBEsol+U, an HSE06 relaxation, and the couplings in HSE06 and then in the three other methods, and in PBEsol on a mesh, in VASP (119 atoms): 9,915 s on 16 vCPUs (AMD EPYC)."]}